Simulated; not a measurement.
{"formula": "Sc6Se5", "space_group": "C2/m", "property": "Bader charges", "method": {"name": "r²SCAN, with Bader's analysis of the density", "program": "our DFT code", "known_error": "In our tests on over 100 crystals, our DFT code's and VASP's mean charges of an element differed by 0.01 e in the median, and by about 0.3 e at most, in perchlorates, where our DFT code's match a calculation with all the electrons."}, "notes": ["Sites are numbered by element in the order of the structure's list, and are given only where an element's atoms differ by 0.05 e or more.", "A Bader charge is not an oxidation state: in a salt it's usually smaller, and in an alloy it also counts how the atoms share the space.", "Our own script averages the atoms' charges, and gives any maximum of the density on a bond between two like atoms of a non-metal or metalloid to those atoms.", "Electrons between the atoms, as in an electride, count as an atom's unless the density has a maximum there."], "structure": {"cell": {"a": 6.592, "b": 11.411, "c": 6.601, "beta": 109.57}, "sites": [["Sc", "4i", 0.2505, 0, 0.7529], ["Sc", "8j", 0.2471, 0.3335, 0.7455], ["Se", "2a", 0, 0, 0], ["Se", "4g", 0, 0.3309, 0], ["Se", "4h", 0, 0.1654, 0.5]], "relaxed_in": "r²SCAN", "starting_structure": "a calculated one from the Alexandria database"}, "values": {"mean_charges_e": {"Sc": 1.39, "Se": -1.67}, "charges_of_unlike_sites_e": {"Se1": -1.64, "Se2": -1.64, "Se3": -1.7}, "mean_basin_volumes_Å3": {"Sc": 14.4, "Se": 29.5}}, "ground_state": {"method": "r²SCAN", "program": "our DFT code", "energy_above_hull_meV_per_atom": 58, "magnetic_order": "none"}, "run_times": {"this_property": ["Our DFT code, r²SCAN single point with Bader charges (11 atoms, 448 k-points): 20 s on 16 vCPUs (AMD EPYC)."]}}